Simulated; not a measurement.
{"formula": "ScZr5Ir6", "space_group": "C2/m", "property": "plasma frequency and Fermi velocity", "method": {"name": "r²SCAN", "program": "The DFT code and BoltzTraP2 26.3.1", "known_error": "In our tests on 28 metals, its plasma frequencies missed the measured ones by 13% in the median and were mostly too high, most of all in the magnets Fe and FeSn, at 1.7 and 2.6 times the measured."}, "notes": ["The sums over the Fermi surface are at 300 K, without spin–orbit coupling. The plasma frequency is Drude's, unscreened. All electrons are taken to have one mean free path λ, which isn't calculated. Correlations that make electrons heavier are left out."], "caution": "Some of these results are doubtful; see the notes after them.", "values": {"plasma_frequency_eV": 4.49, "rms_fermi_velocity_1e5_m_per_s": 4.68, "resistivity_times_mean_free_path_1e-16_ohm_m2": 12.5, "lowest_plasma_frequency_eV": 3.94, "highest_plasma_frequency_eV": 5.23, "resistivity_times_mean_free_path_along_best_axis_1e-16_ohm_m2": 9.26, "resistivity_times_mean_free_path_along_worst_axis_1e-16_ohm_m2": 15.7}, "structure": {"cell": {"a": 14.916, "b": 6.189, "c": 4.771, "beta": 106.57}, "sites": [["Sc", "2a", 0, 0, 0], ["Zr", "2b", 0, 0.5, 0], ["Zr", "4i", 0.1682, 0, 0.6403], ["Zr", "4i", 0.3291, 0, 0.3558], ["Ir", "4h", 0, 0.2514, 0.5], ["Ir", "8j", 0.1581, 0.2501, 0.1131]], "relaxed_in": "r²SCAN", "starting_structure": "a calculated one from the Alexandria database"}, "ground_state": {"method": "r²SCAN", "program": "dft", "energy_above_hull_meV_per_atom": 75, "magnetic_order": "none"}, "notes_on_the_results": {"notes": ["The plasma frequency is 5.23 eV at 28° from c, 4.21 along b and 3.94 at 25° from [101], with a root mean square of 4.49. On their own k-mesh, these sums have 0.62 states per eV and atom at the Fermi level.", "The resistivity times λ is 9.26 × 10⁻¹⁶ Ω m² at 20° from c, 14.6 at 18° from [101] and 15.7 along b, with a harmonic mean of 12.5.", "A check of the slopes at some points suggests that the interpolation makes the plasma frequency about 4% too low."]}, "run_times": {"this_property": ["r²SCAN single point with band energies, 32 runs (12 atoms, 224 k-points): from 11 s (bands at 114 k-points) to 86 s (bands at 956 k-points) on 16 vCPUs, summing to 19 min.", "BoltzTraP2, band interpolation and Boltzmann transport, 4 runs (12 atoms): from 4 s (8 bands, 114 irreducible k-points) to 25 s (9 bands, 2,146 irreducible k-points) on 4 vCPUs (AMD EPYC), summing to 42 s.", "BoltzTraP2, band interpolation and Boltzmann transport, 2 runs (12 atoms, 9 bands): 1.8 min (6,344 irreducible k-points) and 10 min (13,394 irreducible k-points) on 32 vCPUs (Intel Xeon).", "Together these used 12 vCPU-hours."]}}